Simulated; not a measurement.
{"material": "Ti₃Ir on InAlAs₂(001)", "family": "metallic compounds on III–V and II–VI semiconductors", "design": {"semiconductor": "InAlAs2", "face": "(001)", "contact": "Ti3Ir"}, "name": "Ti₃Ir on InAlAs₂(001)", "semiconductor": "InAlAs2", "semiconductor_face": "(001)", "contact": "Ti3Ir", "contact_structure": "relaxed from COD 1537950", "contact_space_group": "Pm-3n", "spin": "none, so any magnetic order is left out", "terminating_element": null, "segregated_element": null, "method": "Periodic cells of alternating semiconductor and contact, each with two interfaces and its own orientation of the contact, which takes the strain. The learned potential PET-MAD chose each cell's endings and arrangement. Our DFT code then relaxed all but the semiconductor's middle in r²SCAN (PAW, 480 eV). A barrier joins r²SCAN's Fermi level to the bulk's HSE06 band edges through the electrostatic potential in that middle, with spin–orbit coupling in the valence edge. It and the interface energy are means of the cell's two interfaces. The interface energy is against the bulk semiconductor and the strained contact, whose strain energy is the learned potential's, at the chemical potentials given, which are in the middle of any range that is left free, and against the pure element for any added atoms. That with no reservoir has each cell at the potentials that favour it least, of those that the two crystals allow with the difference between the two mixed elements held as given. A relaxation has settled once its forces are under 0.12 eV/Å and the next step promises under 0.03 eV, or once they are under 0.35 eV/Å and two steps have gained under 0.03 eV.", "check_against_measurements": {"summary": "This method failed its comparison with measurements on such contacts. Against 47 published barriers of cleanly laid contacts on III–V crystals, nearly all pure metals and two on an antimony-covered face, it was 0.30 eV off (root mean square), and 0.19 eV too low on average. The difference between two contacts on one crystal was 0.22 eV off, which is worse than the 0.17 eV of predicting none, though the difference between two semiconductors under one metal did beat that. These compounds, the ordered alloys and interface energies are unchecked. So these values are this method's, and aren't known to be a real contact's.", "properties": {}}, "notes": ["arsenic's chemical potential is against its layers as r²SCAN relaxed them, which lie much further apart than in grey arsenic", "every interface is clean and at 0 K; the search lets the outer 3 to 4 Å of each crystal mix, which for a reactive metal can take up most or all of the contact, as that may be only 11 Å thick", "the search is short and can miss the lowest arrangement, and the barriers have no image lowering or band bending", "the k-mesh is shifted to leave out the zone's centre, so states at a band's very edge aren't sampled; a negative barrier means that the Fermi level lies in the band, and its size is rough", "VASP supplied the band edges' small steps from the k-mesh to the true extrema, and the spin–orbit shift", "the two mixed elements' chemical potentials differ as the energies of formation of InAs and AlAs do, or as nearly as the contact allows", "InAlAs₂ is an ordered crystal, which stands for the alloy with equal parts"], "caution": "Some of these results are doubtful; see the notes after them.", "electron_barrier_eV": 0.75, "hole_barrier_eV": 0.61, "hse06_band_gap_eV": 1.36, "interface_energy_J_per_m2": -0.25, "interface_energy_with_no_reservoir_J_per_m2": 0.62, "values_are": "means over the cells", "cells_without_a_result": 0, "barrier_standard_error_eV": 0.22, "barrier_standard_error_is": "from the difference between a cell's two interfaces", "chemical_potentials_against_the_elements_eV": {"In": -0.37, "Al": -0.85, "As": -0.37, "Ti": -0.41, "Ir": -1.24}, "cells": [{"contact_face": "(110)", "contact_strains_percent": [1.9, -4.0], "area_angstrom2": 103.6, "formula": "Al22As54In24Ir18Ti74", "electron_barrier_eV": 0.75, "hole_barrier_eV": 0.61, "interface_energy_J_per_m2": -0.25, "rough_electron_barriers_at_the_semiconductors_upper_and_lower_faces_from_the_field_in_its_middle_eV": [0.97, 0.52], "k_mesh": [4, 2, 1], "largest_force_eV_per_angstrom": 0.057, "relaxation_settled": true, "thickest_mixed_layer_angstrom": 1.4, "contact_atoms": 92, "contact_atoms_over_3.6_angstrom_from_the_semiconductors": 54, "structure_from_the_learned_potential": {"lattice_angstrom": [[8.311, 0.0, 0.0], [0.0, 12.467, 0.0], [2.256, 3.034, 38.185]], "species": ["Ir", "Ir", "Ir", "Ir", "Ir", "Ir", "Ti", "Ti", "Ti", "Ti", "Ti", "Ti", "Ti", "Ti", "Ti", "Ti", "Ti", "Ti", "Ti", "Ti", "Ti", "Ti", "Ti", "Ti", "As", "As", "As", "As", "As", "As", "Ti", "Ti", "In", "In", "In", "In", "In", "In", "As", "As", "As", "As", "As", "As", "Al", "Al", "Al", "Al", "Al", "Al", "As", "As", "As", "As", "As", "As", "In", "In", "In", "In", "In", "In", "As", "As", "As", "As", "As", "As", "Al", "Al", "Al", "Al", "Al", "Al", "As", "As", "As", "As", "As", "As", "In", "In", "In", "In", "In", "In", "As", "As", "As", "As", "As", "As", "Al", "Al", "Al", "Al", "Al", "Al", "As", "As", "As", "As", "As", "As", "In", "In", "In", "In", "In", "In", "As", "As", "As", "As", "As", "As", "Al", "Al", "Al", "Al", "As", "As", "As", "As", "Ti", "Ti", "As", "Ti", "Ti", "As", "Ti", "Ti", "Ti", "Ti", "Ti", "Ti", "Ti", "Ti", "Ti", "Ti", "Ti", "Ti", "Ti", "Ti", "Ir", "Ir", "Ir", "Ir", "Ir", "Ir", "Ti", "Ti", "Ti", "Ti", "Ti", "Ti", "Ti", "Ti", "Ti", "Ti", "Ti", "Ti", "Ti", "Ti", "Ti", "Ti", "Ti", "Ti", "Ir", "Ir", "Ir", "Ir", "Ir", "Ir", "Ti", "Ti", "Ti", "Ti", "Ti", "Ti", "Ti", "Ti", "Ti", "Ti", "Ti", "Ti", "Ti", "Ti", "Ti", "Ti", "Ti", "Ti"], "cartesian_positions_angstrom": [[5.363, 7.346, -15.778], [6.726, 11.512, -15.773], [1.206, 7.351, -15.775], [2.584, 11.512, -15.778], [-0.194, 3.181, -15.7], [3.967, 3.185, -15.705], [4.715, 10.034, -14.975], [7.358, 8.828, -14.963], [7.489, 5.864, -14.903], [1.828, 4.673, -14.888], [4.562, 0.52, -14.874], [1.94, 1.724, -14.851], [4.678, 5.26, -14.034], [3.323, 7.368, -14.075], [1.903, 9.426, -14.106], [7.399, 1.101, -13.955], [0.486, 11.492, -14.13], [6.022, 3.18, -13.881], [6.136, 11.032, -12.937], [0.559, 6.936, -12.933], [0.471, 3.627, -12.853], [3.146, 11.873, -12.772], [5.988, 7.799, -12.833], [3.338, 2.808, -12.766], [4.052, 9.436, -12.571], [-0.208, 9.376, -12.567], [2.505, 5.333, -12.486], [6.843, 5.348, -12.436], [1.217, 1.085, -12.439], [5.245, 0.944, -12.406], [4.614, 5.153, -11.174], [8.451, 11.555, -11.256], [2.357, 10.102, -10.315], [5.962, 2.77, -10.283], [6.067, 10.266, -10.162], [2.11, 7.177, -10.146], [2.142, 2.614, -10.111], [6.388, 7.24, -10.014], [8.192, 2.17, -8.791], [0.07, 10.5, -8.736], [4.205, 6.074, -8.734], [0.094, 6.278, -8.631], [4.139, 1.938, -8.508], [4.159, 10.291, -8.42], [-0.026, 0.089, -7.342], [8.261, 4.173, -7.299], [8.386, 8.362, -7.3], [4.128, -0.077, -7.143], [4.114, 4.038, -7.223], [4.222, 8.174, -7.224], [6.257, 0.006, -5.908], [6.209, 4.166, -5.917], [6.311, 8.301, -5.92], [2.009, 0.008, -5.906], [2.026, 4.158, -5.92], [2.128, 8.302, -5.909], [6.233, 10.389, -4.298], [6.233, 2.078, -4.298], [6.233, 6.233, -4.298], [2.078, 10.389, -4.298], [2.078, 2.078, -4.298], [2.078, 6.233, -4.298], [0.0, 10.389, -2.695], [0.0, 2.078, -2.695], [0.0, 6.233, -2.695], [4.156, 10.389, -2.695], [4.156, 2.078, -2.695], [4.156, 6.233, -2.695], [0.0, 0.0, -1.348], [8.311, 4.156, -1.348], [8.311, 8.311, -1.348], [4.156, 0.0, -1.348], [4.156, 4.156, -1.348], [4.156, 8.311, -1.348], [6.233, 0.0, 0.0], [6.233, 4.156, 0.0], [6.233, 8.311, 0.0], [2.078, 0.0, 0.0], [2.078, 4.156, 0.0], [2.078, 8.311, 0.0], [6.233, 10.389, 1.603], [6.233, 2.078, 1.603], [6.233, 6.233, 1.603], [2.078, 10.389, 1.603], [2.078, 2.078, 1.603], [2.078, 6.233, 1.603], [0.0, 10.389, 3.206], [0.0, 2.078, 3.206], [0.0, 6.233, 3.206], [4.156, 10.389, 3.206], [4.156, 2.078, 3.206], [4.156, 6.233, 3.206], [0.0, 0.0, 4.554], [8.311, 4.156, 4.554], [8.311, 8.311, 4.554], [4.156, 0.0, 4.554], [4.156, 4.156, 4.554], [4.156, 8.311, 4.554], [6.242, 0.0, 5.963], [6.266, 4.07, 5.91], [6.228, 8.378, 5.856], [2.068, -0.016, 5.963], [2.08, 4.078, 5.854], [2.047, 8.386, 5.911], [2.772, 6.21, 7.153], [5.544, 6.243, 7.158], [2.227, 2.084, 7.574], [6.086, 10.37, 7.576], [6.424, 2.047, 7.659], [1.886, 10.408, 7.66], [3.983, 10.162, 9.27], [4.328, 2.304, 9.27], [0.272, 2.139, 9.321], [8.039, 10.306, 9.324], [1.824, 6.365, 9.613], [6.478, 6.08, 9.622], [0.127, 4.52, 9.704], [8.181, 7.923, 9.707], [4.178, 12.464, 9.825], [4.152, 6.233, 10.822], [2.119, 0.008, 11.844], [6.19, 12.454, 11.838], [3.37, 4.066, 11.975], [4.938, 8.393, 11.973], [7.048, 9.987, 12.03], [1.256, 2.467, 12.032], [0.672, 8.292, 12.092], [4.107, 10.812, 12.08], [4.196, 1.647, 12.078], [7.634, 4.167, 12.092], [1.453, 5.79, 12.249], [6.853, 6.668, 12.253], [-0.003, 12.466, 13.416], [1.413, 10.42, 13.469], [6.896, 2.043, 13.473], [2.811, 8.331, 13.513], [5.496, 4.134, 13.517], [4.155, 6.231, 13.574], [5.452, 11.85, 14.285], [2.85, 0.613, 14.291], [2.646, 3.519, 14.364], [5.657, 8.943, 14.364], [8.229, 7.694, 14.428], [0.074, 4.768, 14.431], [3.478, 10.393, 15.18], [4.828, 2.068, 15.18], [7.633, 10.406, 15.183], [0.672, 2.053, 15.188], [6.23, 6.227, 15.236], [2.075, 6.231, 15.232], [1.378, 11.904, 16.074], [4.16, 7.746, 16.136], [6.906, 3.582, 16.125], [1.391, 8.873, 16.124], [4.137, 4.711, 16.14], [6.92, 0.553, 16.074], [-0.01, 6.228, 17.02], [2.752, 2.064, 16.959], [5.539, 10.395, 16.955], [6.913, 8.311, 17.082], [1.381, 4.148, 17.085], [4.149, 12.466, 17.025], [-0.012, 10.943, 17.93], [2.757, 6.784, 17.968], [5.528, 2.625, 17.939], [2.771, 9.837, 17.935], [5.538, 5.677, 17.972], [-0.002, 1.517, 17.936], [0.69, 8.304, 18.83], [3.453, 4.156, 18.83], [6.23, 12.463, 18.792], [4.847, 8.302, 18.828], [7.61, 4.151, 18.836], [2.072, 12.461, 18.792], [6.931, 9.818, 19.683], [1.374, 5.671, 19.724], [4.152, 1.529, 19.671], [6.919, 6.778, 19.727], [1.365, 2.635, 19.694], [4.148, 10.93, 19.677], [5.525, 4.164, 20.602], [-0.012, 12.462, 20.537], [2.769, 8.303, 20.59], [4.14, 6.228, 20.695], [6.919, 2.096, 20.654], [1.372, 10.37, 20.646], [5.532, 8.86, 21.535], [-0.002, 4.719, 21.594], [2.758, 0.547, 21.472], [0.005, 7.725, 21.574], [2.758, 3.601, 21.534], [5.541, 11.898, 21.484]]}, "structure_relaxed_in_r2scan": {"lattice_angstrom": [[8.311, 0.0, 0.0], [0.0, 12.467, 0.0], [2.251, 3.024, 38.173]], "species": ["Ir", "Ir", "Ir", "Ir", "Ir", "Ir", "Ti", "Ti", "Ti", "Ti", "Ti", "Ti", "Ti", "Ti", "Ti", "Ti", "Ti", "Ti", "Ti", "Ti", "Ti", "Ti", "Ti", "Ti", "As", "As", "As", "As", "As", "As", "Ti", "Ti", "In", "In", "In", "In", "In", "In", "As", "As", "As", "As", "As", "As", "Al", "Al", "Al", "Al", "Al", "Al", "As", "As", "As", "As", "As", "As", "In", "In", "In", "In", "In", "In", "As", "As", "As", "As", "As", "As", "Al", "Al", "Al", "Al", "Al", "Al", "As", "As", "As", "As", "As", "As", "In", "In", "In", "In", "In", "In", "As", "As", "As", "As", "As", "As", "Al", "Al", "Al", "Al", "Al", "Al", "As", "As", "As", "As", "As", "As", "In", "In", "In", "In", "In", "In", "As", "As", "As", "As", "As", "As", "Al", "Al", "Al", "Al", "As", "As", "As", "As", "Ti", "Ti", "As", "Ti", "Ti", "As", "Ti", "Ti", "Ti", "Ti", "Ti", "Ti", "Ti", "Ti", "Ti", "Ti", "Ti", "Ti", "Ti", "Ti", "Ir", "Ir", "Ir", "Ir", "Ir", "Ir", "Ti", "Ti", "Ti", "Ti", "Ti", "Ti", "Ti", "Ti", "Ti", "Ti", "Ti", "Ti", "Ti", "Ti", "Ti", "Ti", "Ti", "Ti", "Ir", "Ir", "Ir", "Ir", "Ir", "Ir", "Ti", "Ti", "Ti", "Ti", "Ti", "Ti", "Ti", "Ti", "Ti", "Ti", "Ti", "Ti", "Ti", "Ti", "Ti", "Ti", "Ti", "Ti"], "cartesian_positions_angstrom": [[5.363, 7.349, -15.77], [6.717, 11.527, -15.76], [1.206, 7.366, -15.773], [2.594, 11.517, -15.764], [-0.172, 3.186, -15.691], [3.98, 3.198, -15.7], [4.746, 10.039, -14.984], [7.342, 8.807, -14.939], [7.552, 5.893, -14.934], [1.806, 4.663, -14.897], [4.557, 0.493, -14.884], [1.988, 1.752, -14.835], [4.696, 5.266, -14.09], [3.321, 7.379, -14.086], [1.905, 9.434, -14.122], [7.409, 1.121, -13.962], [0.492, 11.503, -14.16], [6.044, 3.177, -13.938], [6.169, 11.049, -12.921], [0.575, 6.96, -12.907], [0.502, 3.636, -12.8], [3.109, 11.837, -12.75], [5.978, 7.765, -12.791], [3.403, 2.841, -12.746], [4.057, 9.449, -12.566], [-0.18, 9.357, -12.518], [2.499, 5.364, -12.462], [6.907, 5.308, -12.46], [1.223, 1.093, -12.444], [5.228, 0.954, -12.406], [4.673, 5.253, -11.191], [8.487, 11.551, -11.28], [2.383, 10.146, -10.278], [5.906, 2.838, -10.32], [6.131, 10.277, -10.162], [2.162, 7.207, -10.137], [2.024, 2.674, -10.118], [6.493, 7.262, -10.02], [8.1, 2.132, -8.793], [0.094, 10.446, -8.686], [4.246, 6.11, -8.723], [0.148, 6.246, -8.627], [4.064, 1.977, -8.571], [4.204, 10.331, -8.426], [-0.051, 0.063, -7.338], [8.233, 4.143, -7.298], [8.425, 8.322, -7.279], [4.097, -0.022, -7.165], [4.084, 4.055, -7.24], [4.252, 8.208, -7.218], [6.224, 0.007, -5.908], [6.179, 4.163, -5.915], [6.338, 8.301, -5.908], [1.991, 0.005, -5.902], [2.001, 4.155, -5.917], [2.159, 8.301, -5.893], [6.233, 10.389, -4.298], [6.233, 2.078, -4.298], [6.233, 6.233, -4.298], [2.078, 10.389, -4.298], [2.078, 2.078, -4.298], [2.078, 6.233, -4.298], [0.0, 10.389, -2.695], [0.0, 2.078, -2.695], [0.0, 6.233, -2.695], [4.156, 10.389, -2.695], [4.156, 2.078, -2.695], [4.156, 6.233, -2.695], [0.0, 0.0, -1.348], [8.311, 4.156, -1.348], [8.311, 8.311, -1.348], [4.156, 0.0, -1.348], [4.156, 4.156, -1.348], [4.156, 8.311, -1.348], [6.233, 0.0, 0.0], [6.233, 4.156, 0.0], [6.233, 8.311, 0.0], [2.078, 0.0, 0.0], [2.078, 4.156, 0.0], [2.078, 8.311, 0.0], [6.233, 10.389, 1.603], [6.233, 2.078, 1.603], [6.233, 6.233, 1.603], [2.078, 10.389, 1.603], [2.078, 2.078, 1.603], [2.078, 6.233, 1.603], [0.0, 10.389, 3.206], [0.0, 2.078, 3.206], [0.0, 6.233, 3.206], [4.156, 10.389, 3.206], [4.156, 2.078, 3.206], [4.156, 6.233, 3.206], [0.0, 0.0, 4.554], [8.311, 4.156, 4.554], [8.311, 8.311, 4.554], [4.156, 0.0, 4.554], [4.156, 4.156, 4.554], [4.156, 8.311, 4.554], [6.246, 0.006, 5.965], [6.266, 4.052, 5.906], [6.235, 8.391, 5.853], [2.065, -0.013, 5.964], [2.076, 4.073, 5.853], [2.045, 8.414, 5.905], [2.777, 6.223, 7.123], [5.532, 6.242, 7.125], [2.204, 2.085, 7.575], [6.108, 10.375, 7.576], [6.406, 2.041, 7.673], [1.904, 10.421, 7.674], [4.014, 10.171, 9.252], [4.296, 2.288, 9.253], [0.246, 2.164, 9.314], [8.065, 10.29, 9.316], [1.832, 6.303, 9.584], [6.475, 6.151, 9.585], [0.064, 4.537, 9.693], [8.244, 7.917, 9.693], [4.162, 12.462, 9.834], [4.15, 6.228, 10.912], [2.126, 0.027, 11.848], [6.177, 12.43, 11.846], [3.33, 4.034, 11.958], [4.969, 8.421, 11.958], [7.071, 10.02, 12.075], [1.229, 2.434, 12.072], [0.64, 8.266, 12.1], [4.09, 10.815, 12.111], [4.212, 1.64, 12.112], [7.661, 4.19, 12.099], [1.506, 5.8, 12.282], [6.794, 6.657, 12.279], [-0.004, 12.462, 13.467], [1.414, 10.404, 13.485], [6.887, 2.052, 13.482], [2.801, 8.307, 13.502], [5.498, 4.147, 13.501], [4.151, 6.228, 13.638], [5.43, 11.85, 14.299], [2.874, 0.607, 14.302], [2.631, 3.495, 14.369], [5.667, 8.959, 14.369], [8.203, 7.682, 14.446], [0.094, 4.77, 14.447], [3.478, 10.381, 15.165], [4.823, 2.077, 15.166], [7.625, 10.405, 15.172], [0.675, 2.049, 15.172], [6.236, 6.223, 15.236], [2.064, 6.229, 15.234], [1.41, 11.903, 16.066], [4.188, 7.763, 16.14], [6.924, 3.583, 16.11], [1.371, 8.868, 16.113], [4.112, 4.69, 16.14], [6.892, 0.553, 16.064], [-0.011, 6.223, 17.016], [2.754, 2.068, 16.947], [5.546, 10.392, 16.936], [6.915, 8.315, 17.115], [1.378, 4.136, 17.112], [4.156, 12.469, 17.052], [-0.014, 10.954, 17.917], [2.752, 6.789, 17.958], [5.538, 2.634, 17.938], [2.773, 9.824, 17.923], [5.539, 5.659, 17.973], [0.006, 1.496, 17.917], [0.688, 8.303, 18.822], [3.45, 4.155, 18.83], [6.228, 12.461, 18.78], [4.845, 8.303, 18.82], [7.611, 4.151, 18.831], [2.069, 12.466, 18.781], [6.93, 9.813, 19.673], [1.381, 5.663, 19.722], [4.15, 1.532, 19.672], [6.912, 6.789, 19.719], [1.362, 2.65, 19.683], [4.147, 10.948, 19.652], [5.528, 4.165, 20.579], [-0.014, 12.454, 20.504], [2.776, 8.302, 20.54], [4.14, 6.221, 20.692], [6.924, 2.082, 20.646], [1.378, 10.38, 20.631], [5.511, 8.853, 21.522], [-0.026, 4.716, 21.574], [2.727, 0.554, 21.473], [0.018, 7.74, 21.54], [2.77, 3.62, 21.543], [5.546, 11.896, 21.483]]}}], "notes_on_the_results": {"notes": ["in cell 1 the two interfaces together are rich in the semiconductor's anions, as the search could choose among a face's endings and add atoms; a real contact with fewer to draw on could have another barrier", "a negative interface energy may mean that the two crystals gain by reacting, or may come from where a free chemical potential was put in its range. The barrier is that of the arrangements found, and another search could give a different one", "the search could add or remove atoms at the chemical potentials given, as if from a reservoir, and the interface energy includes what that gained; had the two crystals been their only source, with pure elements left over or the alloy's proportions shifted, the same cells would give 0.62 J/m², or less if those elements reacted in turn", "along (001) this ordered alloy is a stack of pure planes, and the search tried only three of each face's four endings, so which parent compound's layer meets the contact, and a surplus of up to a plane, may come from that limit or from only a slight preference"]}, "run_times": ["structure search with the learned potential PET-MAD, 2 runs (181 to 192 atoms): 606 to 800 s each on 16 vCPUs (AMD EPYC, Intel Xeon).", "r²SCAN relaxation in our DFT code (192 atoms): 588 s on 60 vCPUs (AMD EPYC).", "r²SCAN single point in our DFT code (192 atoms): 365 s on 60 vCPUs (AMD EPYC)."]}